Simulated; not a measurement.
{"formula": "Ba3GeI2", "space_group": "Fddd", "property": "electric field gradients and quadrupole couplings", "method": {"name": "r²SCAN+rVV10", "program": "dft", "known_error": "In our tests on 74 crystals, 83 quadrupole couplings of various elements lay typically 10% from the measured ones, and within 25% four times in five, though small ones can be far off."}, "notes": ["The gradients are for atoms at rest. Vzz is the tensor's principal value of largest size. A coupling is the size of eQVzz/h, for the isotope's tabulated quadrupole moment Q (Stone, IAEA, INDC(NDS)-0833, 2021). A site's number counts its element's sites in the structure's order.", "Spin–orbit coupling is left out, which can move the gradients at and beside I. In our tests it moved some heavy elements' by next to nothing, and Bi's in Bi₂Se₃ by over half."], "caution": "Some of these results are doubtful; see the notes after them.", "structure": {"origin_choice": 2, "cell": {"a": 10.041, "b": 14.045, "c": 29.536}, "sites": [["Ba", "16e", 0.3351, 0.125, 0.125], ["Ba", "32h", 0.1101, 0.3572, 0.2157], ["Ge", "16g", 0.125, 0.125, 0.0408], ["I", "16g", 0.125, 0.125, 0.3789], ["I", "16g", 0.125, 0.125, 0.5479]], "relaxed_in": "r²SCAN+rVV10", "starting_structure": "a measured one from the Crystallography Open Database"}, "values": {"sites": {"Ba1": {"Vzz_1e21_V_per_m2": -7.86, "asymmetry": 0.86, "isotope": "137Ba", "quadrupole_coupling_size_MHz": 44.9, "highest_NQR_line_MHz": 25.0}, "Ba2": {"Vzz_1e21_V_per_m2": -8.76, "asymmetry": 0.93, "isotope": "137Ba", "quadrupole_coupling_size_MHz": 50.0, "highest_NQR_line_MHz": 28.4}, "Ge": {"Vzz_1e21_V_per_m2": 1.25, "asymmetry": 0.1, "isotope": "73Ge", "quadrupole_coupling_size_MHz": 5.91, "highest_NQR_line_MHz": 0.984}, "I1": {"Vzz_1e21_V_per_m2": 2.51, "asymmetry": 0.98, "isotope": "127I", "quadrupole_coupling_size_MHz": 41.7, "highest_NQR_line_MHz": 11.1}, "I2": {"Vzz_1e21_V_per_m2": 1.72, "asymmetry": 0.68, "Vzz_axis": "at 82° to its shortest bond (to Ba)", "isotope": "127I", "quadrupole_coupling_size_MHz": 28.6, "highest_NQR_line_MHz": 7.97}}}, "ground_state": {"method": "r²SCAN+rVV10", "program": "dft", "energy_above_hull_meV_per_atom": 0, "magnetic_order": "none"}, "notes_on_the_results": {"notes": ["By Löwdin's projections, I1's p orbital along the axis of Vzz holds 1.78 electrons, and the two across it 1.76 each on average; I2's p orbital along the axis of Vzz holds 1.79 electrons, and the two across it 1.78 each on average. These counts move charge from anions to cations, so they compare only between sites with like neighbours, and to about 0.03 electron. In our tests an imbalance of under 0.2 electron followed the gradient poorly.", "Where the asymmetry is near 1, Vzz's sign and axis say little.", "The remaining notes are on the crystal's structure and ground state.", "The ground state's band edges weren't searched for again with spin–orbit coupling, so its gap with that may be too wide.", "In r²SCAN+rVV10, a gap as narrow as this crystal's is often half the real one, or less."]}, "run_times": {"this_property": ["r²SCAN+rVV10 single point with electric field gradients (24 atoms, 48 k-points): 24 s on 16 vCPUs (AMD EPYC).", "r²SCAN+rVV10 single point (24 atoms, 48 k-points): 45 s on 16 vCPUs (AMD EPYC).", "Together these used 18 vCPU-minutes."]}}